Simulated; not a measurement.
{"formula": "Ra2CdReO6", "space_group": "Fm-3m", "property": "relaxed structure and formation energy", "method": {"name": "r²SCAN", "program": "dft", "known_error": "On oxides and halides in our tests, it missed measured formation enthalpies by 0.07 eV per atom and volumes by 1% on average."}, "notes": ["A learned potential took the relaxation's first steps, and DFT finished it. No distortion of lower symmetry was looked for, except any that an order of spins or orbitals brings, so the crystal may be unstable against one.", "The values with spin–orbit coupling rest on a further run, with no atom moved and the spins started along c. All the others leave it out.", "The hull is built from a list of measured and predicted phases of these elements, in the same method. Most of those were relaxed by a learned potential and then loosely by DFT, which in a few left the potential's cell as it was.", "In our tests the cohesive energies of 22 transition metals missed by 0.4 eV per atom on average, and a compound carries its elements' errors in proportion.", "The formation energy is relative to bcc Ra, hcp Cd, hcp Re and O₂ molecules.", "Our list of phases has no other structure of this formula, so none was compared.", "Nearly all the compounds of Ra from which the hull is built are copies of like elements' compounds, so a missing competing phase is likelier than usual.", "Radium has no stable isotope, so this crystal is radioactive.", "The magnetic orders were compared without spin–orbit coupling, which is strong on Re, and can change which is lowest.", "r²SCAN can choose the wrong magnetic order, or give one to a crystal that really has none."], "caution": "Some of these results are doubtful; see the notes after them.", "structure": {"cell": {"a": 8.435}, "sites": [["Ra", "8c", 0.25, 0.25, 0.25], ["Cd", "4a", 0, 0, 0], ["Re", "4b", 0.5, 0.5, 0.5], ["O", "24e", 0.2718, 0, 0]], "relaxed_in": "r²SCAN", "before_relaxation": {"source": "a guess, made by putting other elements into another crystal's structure, with its cell estimated from like compounds, by learned potentials and a fit to DFT's volumes", "space_group": "Fm-3m", "cell": {"a": 8.426}, "sites": [["Ra", "8c", 0.25, 0.25, 0.25], ["Cd", "4a", 0, 0, 0], ["Re", "4b", 0.5, 0.5, 0.5], ["O", "24e", 0.2694, 0, 0]]}}, "values": {"formation_energy_eV_per_atom": -2.275, "energy_above_hull_meV_per_atom": 0, "cohesive_energy_eV_per_atom": 5.13, "band_gap_eV": 0.07, "gap_is_direct": false, "least_direct_gap_eV": 0.16, "density_g_per_cm3": 9.37, "volume_Å3_per_atom": 15.01, "magnetic_order": "ferromagnetic", "kind_of_order_is_decided_in_this_method": true, "net_moment_μB_per_formula_unit": 1.0, "formation_energy_with_spin_orbit_eV_per_atom": -2.269, "band_gap_with_spin_orbit_eV": 0.0, "dimensions_of_bonding": 3, "is_polar": false, "nearest_neighbours_Å": {"Re–O": 1.92, "Cd–O": 2.29, "Ra–O": 2.99}, "neighbours": {"Ra": "12 O at 2.99 Å [RaO₁₂ cuboctahedron]", "Cd": "6 O at 2.29 Å [CdO₆ octahedron]", "Re": "6 O at 1.92 Å [ReO₆ octahedron]", "O": "1 Re at 1.92 Å, 1 Cd at 2.29 Å (Re–O–Cd 180°) and 4 Ra at 2.99 Å"}, "shortest_distances_of_other_pairs_Å": {"Ra–Cd": 3.65, "Ra–Re": 3.65}, "lowest_mixture_of_other_formulas": [{"formula": "Ra2ReO5", "space_group": "Pnma", "share_of_atoms": 0.8, "formation_energy_eV_per_atom": -2.497, "structure_is_by_analogy": true}, {"formula": "CdO", "space_group": "Fm-3m", "share_of_atoms": 0.2, "formation_energy_eV_per_atom": -1.257, "structure_is_from": "the Materials Project"}], "energy_above_that_mixture_meV_per_atom": -26}, "notes_on_the_results": {"notes": ["Through its 12 O, Ra shares faces with 6 Ra, 4 Cd and 4 Re, and corners with 12 Ra. Through its 6 O, Cd shares faces with 8 Ra, and corners with 6 Re. Through its 6 O, Re shares faces with 8 Ra, and corners with 6 Cd.", "The relaxed crystal is itself among the listed phases, one built by analogy with a form of Ba₂CdReO₆.", "A distortion to a lower symmetry strains the crystal by up to 0.4% and shifts atoms by up to 0.02 Å, which is averaged out in the structure that is given.", "The band gap is indirect, from Γ to a point near k = (0.64, 0.36, 0.36). Both edges of the gap belong to the majority spin. The least direct gap within one spin lies at a point near k = (0.53, 0.31, 0.31). Here k is in the reciprocal axes of the conventional cell.", "With spin–orbit coupling it has no gap, as the valence and conduction bands, of both spins together, touch.", "Without a U, the gap in r²SCAN of a compound with moments on an open d shell can be several times too narrow."]}, "run_times": {"relaxation_and_ground_state": ["The learned potential PET-MAD, first guess at the structure, which DFT may not use (10 atoms): 13 s on 4 vCPUs (AMD EPYC).", "r²SCAN single point, 13 runs: from 10 s (10 atoms, 6×6×6 k-mesh, light settings) to 11 min (20 atoms, 108 k-points, spin-polarised, light settings) on 4 vCPUs, summing to 17 min.", "r²SCAN single point, 8 runs (spin-polarised): from 13 s (20 atoms, 108 k-points, light settings) to 2.7 min (40 atoms, 256 k-points) on 16 vCPUs, summing to 7.4 min.", "r²SCAN relaxation, 5 runs (spin-polarised): from 21 s (10 atoms, 676 k-points, 2 steps) to 5.8 min (40 atoms, 100 k-points, 5 steps) on 16 vCPUs, summing to 10 min.", "r²SCAN single point with band energies, 3 runs (10 atoms, 676 k-points, spin-polarised): from 16 s (bands at 25 k-points) to 28 s (bands at 22 k-points) on 16 vCPUs, summing to 64 s.", "r²SCAN single point with band energies (10 atoms, 6×6×6 k-mesh, bands at 18 k-points, spin-polarised): 1.8 min on 4 vCPUs (Intel Xeon).", "r²SCAN+SOC single point with band energies (10 atoms, 6×6×6 k-mesh, bands at 18 k-points): 2.4 min on 16 vCPUs (Intel Xeon).", "Together these used 6.8 vCPU-hours."]}}